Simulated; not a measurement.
{"formula": "CuPS3", "space_group": "P4_2/mnm", "property": "infrared spectrum", "method": {"name": "r²SCAN, from the harmonic vibrations at Γ and the Born charges", "program": "dft", "known_error": "In our tests of r²SCAN on 200 measured infrared and Raman lines of 41 crystals, half of the frequencies were within 1.6% and nine in ten within 7%, soft ones worst, but no intensity was compared with a measurement."}, "notes": ["By symmetry, the optical modes are 4A1g + 3B1g + 5B2g + 8Eg, seen in Raman spectra alone; 4A2u + 8Eu, seen in infrared spectra alone; and 2A1u + 2A2g + 4B1u + B2u, seen in neither.", "The lines are at their harmonic, transverse frequencies. Stability away from Γ wasn't calculated. Intensities are areas, averaged over directions and for a mole of the formula as it's written. A relative one has the largest as 100, and is null where symmetry forbids the line. Brackets give the direction of the field that is absorbed. Only the main shares of the kinetic energy are given. A line with no motion named may still stretch bonds.", "The remaining notes are on the crystal's structure and ground state.", "r²SCAN puts Cu's and Ag's filled d levels too high, so such a compound's gap is typically 0.6 to 1.1 eV too narrow, and can close."], "values": {"infrared_active_lines": 12, "strongest_line_cm-1": 472, "its_intensity_km_per_mol": 932, "total_intensity_km_per_mol": 1890, "highest_polar_longitudinal_frequency_cm-1": 591, "lines": [{"frequency_cm-1": 43, "symmetry": "Eg", "relative_intensity": null, "raman_active": true, "kinetic_energy": "Cu 54%, S 39%"}, {"frequency_cm-1": 64, "symmetry": "Eu (⊥ c)", "relative_intensity": 0, "raman_active": false, "kinetic_energy": "S 54%, Cu 36%"}, {"frequency_cm-1": 76, "symmetry": "B1g", "relative_intensity": null, "raman_active": true, "kinetic_energy": "Cu 80%, S 20%"}, {"frequency_cm-1": 83, "symmetry": "Eg", "relative_intensity": null, "raman_active": true, "kinetic_energy": "Cu 60%, S 39%"}, {"frequency_cm-1": 85, "symmetry": "A1u", "relative_intensity": null, "raman_active": false, "kinetic_energy": "Cu 88%"}, {"frequency_cm-1": 87, "symmetry": "Eu (⊥ c)", "relative_intensity": 0, "raman_active": false, "kinetic_energy": "S 50%, Cu 42%"}, {"frequency_cm-1": 94, "symmetry": "B2g", "relative_intensity": null, "raman_active": true, "kinetic_energy": "Cu 75%, S 23%"}, {"frequency_cm-1": 122, "symmetry": "Eg", "relative_intensity": null, "raman_active": true, "kinetic_energy": "S 39%, Cu 39%, P 22%"}, {"frequency_cm-1": 129, "symmetry": "Eu (⊥ c)", "relative_intensity": 0, "raman_active": false, "kinetic_energy": "S 42%, Cu 32%, P 26%"}, {"frequency_cm-1": 138, "symmetry": "B1u", "relative_intensity": null, "raman_active": false, "kinetic_energy": "S 68%, P 32%", "motion": "shifts P₂S₆ groups"}, {"frequency_cm-1": 147, "symmetry": "A2g", "relative_intensity": null, "raman_active": false, "kinetic_energy": "S 100%"}, {"frequency_cm-1": 148, "symmetry": "B1g", "relative_intensity": null, "raman_active": true, "kinetic_energy": "S 91%", "motion": "bends P₂S₆ groups"}, {"frequency_cm-1": 153, "symmetry": "A2u (∥ c)", "relative_intensity": 0, "raman_active": false, "kinetic_energy": "Cu 60%, S 29%"}, {"frequency_cm-1": 156, "symmetry": "Eu (⊥ c)", "relative_intensity": 0, "raman_active": false, "kinetic_energy": "S 63%, Cu 32%", "motion": "bends P₂S₆ groups"}, {"frequency_cm-1": 175, "symmetry": "Eg", "relative_intensity": null, "raman_active": true, "kinetic_energy": "S 52%, P 31%, Cu 17%"}, {"frequency_cm-1": 219, "symmetry": "A1g", "relative_intensity": null, "raman_active": true, "kinetic_energy": "S 99%", "motion": "bends P₂S₆ groups"}, {"frequency_cm-1": 220, "symmetry": "B2g", "relative_intensity": null, "raman_active": true, "kinetic_energy": "S 71%, Cu 25%", "motion": "bends P₂S₆ groups"}, {"frequency_cm-1": 228, "symmetry": "B1u", "relative_intensity": null, "raman_active": false, "kinetic_energy": "S 98%", "motion": "bends P₂S₆ groups"}, {"frequency_cm-1": 240, "symmetry": "Eg", "relative_intensity": null, "raman_active": true, "kinetic_energy": "S 68%, Cu 18%", "motion": "bends P₂S₆ groups"}, {"frequency_cm-1": 244, "symmetry": "A2u (∥ c)", "relative_intensity": 3, "raman_active": false, "kinetic_energy": "S 86%", "motion": "bends P₂S₆ groups"}, {"frequency_cm-1": 260, "symmetry": "Eu (⊥ c)", "relative_intensity": 2, "raman_active": false, "kinetic_energy": "S 78%", "motion": "bends P₂S₆ groups"}, {"frequency_cm-1": 274, "symmetry": "Eu (⊥ c)", "relative_intensity": 2, "raman_active": false, "kinetic_energy": "S 84%", "motion": "bends P₂S₆ groups"}, {"frequency_cm-1": 285, "symmetry": "Eg", "relative_intensity": null, "raman_active": true, "kinetic_energy": "S 84%", "motion": "bends P₂S₆ groups"}, {"frequency_cm-1": 297, "symmetry": "A1g", "relative_intensity": null, "raman_active": true, "kinetic_energy": "S 68%, P 32%", "motion": "bends P₂S₆ groups"}, {"frequency_cm-1": 300, "symmetry": "B2g", "relative_intensity": null, "raman_active": true, "kinetic_energy": "S 74%, P 26%", "motion": "bends P₂S₆ groups"}, {"frequency_cm-1": 304, "symmetry": "B1g", "relative_intensity": null, "raman_active": true, "kinetic_energy": "S 88%", "motion": "stretches Cu–S"}, {"frequency_cm-1": 304, "symmetry": "A1u", "relative_intensity": null, "raman_active": false, "kinetic_energy": "S 88%", "motion": "bends P₂S₆ groups"}, {"frequency_cm-1": 304, "symmetry": "A2g", "relative_intensity": null, "raman_active": false, "kinetic_energy": "S 100%", "motion": "stretches Cu–S"}, {"frequency_cm-1": 305, "symmetry": "B2u", "relative_intensity": null, "raman_active": false, "kinetic_energy": "S 100%", "motion": "bends P₂S₆ groups"}, {"frequency_cm-1": 343, "symmetry": "Eg", "relative_intensity": null, "raman_active": true, "kinetic_energy": "P 61%, S 38%", "motion": "stretches P–S antisymmetrically"}, {"frequency_cm-1": 367, "symmetry": "A2u (∥ c)", "relative_intensity": 34, "raman_active": false, "kinetic_energy": "S 84%, P 15%", "motion": "stretches P–S"}, {"frequency_cm-1": 386, "symmetry": "B1u", "relative_intensity": null, "raman_active": false, "kinetic_energy": "S 94%", "motion": "stretches P–S"}, {"frequency_cm-1": 412, "symmetry": "B2g", "relative_intensity": null, "raman_active": true, "kinetic_energy": "S 100%", "motion": "stretches P–S symmetrically"}, {"frequency_cm-1": 413, "symmetry": "A1g", "relative_intensity": null, "raman_active": true, "kinetic_energy": "S 100%", "motion": "stretches P–S symmetrically"}, {"frequency_cm-1": 472, "symmetry": "A2u (∥ c)", "relative_intensity": 100, "raman_active": false, "kinetic_energy": "S 50%, P 50%", "motion": "stretches P–S"}, {"frequency_cm-1": 535, "symmetry": "Eu (⊥ c)", "relative_intensity": 4, "raman_active": false, "kinetic_energy": "P 61%, S 39%", "motion": "stretches P–S"}, {"frequency_cm-1": 537, "symmetry": "B1u", "relative_intensity": null, "raman_active": false, "kinetic_energy": "P 60%, S 40%", "motion": "stretches P–S"}, {"frequency_cm-1": 563, "symmetry": "Eg", "relative_intensity": null, "raman_active": true, "kinetic_energy": "P 59%, S 41%", "motion": "stretches P–S antisymmetrically"}, {"frequency_cm-1": 569, "symmetry": "B2g", "relative_intensity": null, "raman_active": true, "kinetic_energy": "P 68%, S 32%", "motion": "stretches P–S symmetrically"}, {"frequency_cm-1": 570, "symmetry": "A1g", "relative_intensity": null, "raman_active": true, "kinetic_energy": "P 67%, S 33%", "motion": "stretches P–S symmetrically"}, {"frequency_cm-1": 572, "symmetry": "Eu (⊥ c)", "relative_intensity": 55, "raman_active": false, "kinetic_energy": "P 61%, S 39%", "motion": "stretches P–S antisymmetrically"}]}, "structure": {"cell": {"a": 5.318, "c": 14.903}, "sites": [["Cu", "4d", 0, 0.5, 0.25], ["P", "4e", 0, 0, 0.0957], ["S", "4f", 0.2089, 0.2089, 0], ["S", "8j", 0.2671, 0.2671, 0.3366]], "relaxed_in": "r²SCAN", "starting_structure": "a calculated one from the Materials Project"}, "ground_state": {"method": "r²SCAN", "program": "dft", "energy_above_hull_meV_per_atom": 0, "magnetic_order": "none"}, "notes_on_the_results": {"notes": ["The Born charges, as means over directions and each element's atoms, are 0.51 for Cu, 2.98 for P and −1.16 for S."]}, "run_times": {"this_property": ["r²SCAN DFPT Γ-point phonons, permittivity and Born charges with their ground state (20 atoms, 36 k-points, 36-point k-mesh for the density and further k-points of its own for the field's response): 57 s on 16 vCPUs (AMD EPYC)."]}}